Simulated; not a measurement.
{"film": "amorphous In–Zn oxide (In:Zn = 1:1)", "defect": "an oxygen vacancy", "method": "Plane-wave PAW DFT in VASP 6.6.1, with the potentials In_d, Ga_d_GW, Zn, O and H, at 450 eV, in a periodic amorphous cell of about 72 metal atoms, made self-consistent at the one k-point (¼, ¼, ¼). Each run begins with a rough one in PBEsol, which in a charged cell gives a BRMIX warning, as it starts from neutral atoms. Every run is a single point at a structure that r²SCAN relaxed in our DFT code, in a cell that a learned potential had quenched. A defect's structure is a minimum from a search about one site. It needn't be the lowest there, nor its charge the stable one. The cell has one defect for about 100 O, and a uniform background cancels any charge. Its O are matched to the perfect film's by the least movement, which also names any vacant site, and a distance from the defect is from the nearest of that site and its H. The O K edge is the absorption of X-rays by one O's 1s electron, in the dipole approximation, as the mean of three polarisations. The cell is made self-consistent, without spin, with a whole 1s electron or half of one taken from that O and from the cell, in the meta-GGA r²SCAN or LAK. With that density held, the empty levels are found at four special k-points. A line's energy is its level, plus the cost in total energy of the whole hole in the same functional, plus one constant for each method, which puts crystalline ZnO's highest peak at 537.6 eV, the median of seven published spectra, which span 1.1 eV. Lines are Gaussians, 1 eV wide at half height, and there are no vibrations or excitations of a second electron. Everything is for 528 to 548 eV. The edge is where the cross-section first reaches 0.25 Mb, the mean energy is weighted by it, and a peak is a maximum that stands out by 3% of the highest. An initial-state shift is the depth of r²SCAN's 1s level with no hole, less the mean in the perfect cell. For that, the levels of the half of the atoms that lie furthest from the defect are aligned with the perfect cell's. The O is the hydroxyl's, or at a vacancy the one within 4 Å whose level the vacancy changes most, up or down. It's compared with the O at the same site of the perfect film. A film's spectrum would be the mean over all its O. In, Ga and Zn count as bonded to O within 2.65, 2.35 and 2.5 Å, and to H within 2.45, 2.2 and 2.25, and H to O within 1.3.", "film's_making": "The film is modelled by 7 cubic, periodic and stoichiometric cells of 162 atoms, with no surface and no hydrogen of their own. A learned potential cooled each from a melt, at 10 K/ps from 1,900 to 700 K, at no pressure. 5 more of this film's cells were dropped for beginning to crystallise. r²SCAN relaxed the cells to zero pressure, though a cube keeps a shear stress of about 1 GPa, and aged them: it put a vacancy (neutral, and +2) or a proton at each O, or a hydride beside each metal atom, relaxed, undid that and relaxed again, and kept any form that was over 0.04 eV lower with no O–O or metal–metal bond. A wider search can still find lower ones. A sputtered or ALD film isn't made so, and its structure may differ.", "known_errors": "At three sites in r²SCAN with a whole hole, a 3×3×3 mesh in place of the four k-points changed the cross-section by 1% on average, and moved the edge and peaks by at most 0.1 eV, though a faint peak can come or go. No larger cell was tried, and no second code has repeated a spectrum.", "lab_check": "Six measured peaks of crystalline β-Ga₂O₃, In₂O₃ and Mg(OH)₂ were compared with our nearest ones. On the scale that we had fixed beforehand, from the highest peaks of ZnO and MgO, r²SCAN's with a whole hole were 1.0 eV off on average, or 30% of the peaks' spacing, which misses our bar of 15%. That matched different peaks of MgO, so after seeing the spectra we set the scale here on ZnO alone. On it the miss is 0.5 eV (15%) with a whole hole in either functional, which is no fresh test. Half a hole does as well on the oxides, but gives no separate first peak in the hydroxide. The heights weren't checked, and we found no measured spectrum of a film like these or of a defect.", "series": "O K edges: oxygen vacancies in amorphous In–Zn oxide (In:Zn = 1:1)", "cell": {"name": "cell 5, site 148", "atoms_with_no_defect": "In36 Zn36 O90", "side_Å": 12.79, "film's_density_g/cm³": 6.32}, "charge": "0", "metals_about_the_vacant_site_in_the_perfect_film": "In4", "atoms_within_4_Å_of_the_defect_or_described_below,_by_their_numbers_in_this_cell,_xyz_in_Å": "the vacant site: 0.00 0.00 0.00; In 13: 0.15 -1.30 0.52; In 22: -0.65 0.13 -1.90; In 9: -1.00 1.32 1.73; In 7: 1.76 1.71 -0.14; O 115: -0.25 -0.59 2.55; O 78: -0.56 2.60 0.17; O 93: 1.29 1.55 1.92; O 126: 1.13 1.61 -2.11; O 75: -2.81 0.34 0.87; O 156: -1.30 -2.81 0.42; O 150: 1.87 -2.44 0.61; O 99: -2.24 -1.38 -1.71; O 145: 1.96 -1.13 -2.32; Zn 64: -2.85 -1.58 0.23; O 133: 3.30 0.29 0.18; O 109: -2.14 1.60 -2.27; Zn 50: 1.47 0.20 3.34; In 30: 3.38 -1.55 -0.81; Zn 49: -3.56 1.02 -0.97; Zn 71: -1.49 -3.18 -1.63", "O": "atom 78", "is": "the most changed O within 4 Å", "neighbours_(and_how_many_O_each_metal_has)": "In at 2.07 Å (5 O), In at 2.21 Å (6 O), In at 2.26 Å (6 O), In at 2.51 Å (5 O)", "from_the_defect_Å": 2.67, "in_the_perfect_film": "In at 2.08 Å (6 O), In at 2.15 Å (6 O), In at 2.17 Å (6 O), In at 2.59 Å (6 O)", "moved_from_there_Å": 0.17, "initial-state_shift_in_r²SCAN_eV": -0.08, "of_which_the_change_from_the_perfect_film_eV": 0.35, "absorption_in_the_perfect_film": {"cross-section_in_Mb_at_every_0.5_eV_from_528_eV": {"r²SCAN, whole hole": "0.00 0.00 0.00 0.00 0.02 0.06 0.17 0.37 0.60 0.77 0.77 0.66 0.55 0.46 0.50 0.66 0.78 0.84 0.85 0.90 0.92 0.84 0.76 0.69 0.60 0.54 0.44 0.34 0.31 0.29 0.28 0.29 0.32 0.31 0.30 0.29 0.30 0.34 0.34 0.32 0.30", "r²SCAN, half a hole": "0.00 0.00 0.00 0.02 0.06 0.13 0.26 0.43 0.63 0.79 0.82 0.72 0.55 0.49 0.58 0.69 0.80 0.87 0.95 1.05 1.08 1.06 1.00 0.89 0.86 0.73 0.55 0.47 0.41 0.36 0.37 0.39 0.38 0.35 0.32 0.33 0.37 0.38 0.36 0.34 0.32", "LAK, whole hole": "0.00 0.00 0.00 0.00 0.02 0.08 0.20 0.39 0.59 0.73 0.73 0.64 0.56 0.48 0.52 0.68 0.77 0.80 0.79 0.84 0.87 0.79 0.72 0.66 0.59 0.54 0.44 0.35 0.31 0.29 0.27 0.28 0.31 0.31 0.30 0.28 0.29 0.33 0.33 0.31 0.29"}, "peaks_in_eV_(and_Mb)": {"r²SCAN, whole hole": "532.7 (0.80), 537.8 (0.93), 544.1 (0.32), 546.7 (0.34)", "r²SCAN, half a hole": "532.9 (0.82), 537.9 (1.08), 543.6 (0.39), 546.2 (0.38)", "LAK, whole hole": "532.7 (0.75), 537.8 (0.87), 544.1 (0.31), 546.7 (0.34)"}, "edge_eV": {"r²SCAN, whole hole": 531.22, "r²SCAN, half a hole": 530.98, "LAK, whole hole": 531.15}, "mean_energy_eV": {"r²SCAN, whole hole": 538.22, "r²SCAN, half a hole": 538.34, "LAK, whole hole": 538.2}}, "absorption_with_the_defect": {"cross-section_in_Mb_at_every_0.5_eV_from_528_eV": {"r²SCAN, whole hole": "0.00 0.00 0.00 0.00 0.02 0.12 0.32 0.51 0.63 0.76 0.81 0.71 0.58 0.48 0.50 0.64 0.75 0.77 0.75 0.76 0.79 0.74 0.66 0.59 0.52 0.50 0.45 0.38 0.35 0.32 0.30 0.30 0.34 0.38 0.38 0.36 0.35 0.35 0.33 0.32 0.32", "r²SCAN, half a hole": "0.00 0.00 0.00 0.02 0.08 0.21 0.41 0.58 0.72 0.86 0.87 0.76 0.61 0.53 0.62 0.74 0.82 0.84 0.87 0.95 0.98 0.93 0.84 0.73 0.70 0.65 0.55 0.48 0.43 0.38 0.36 0.39 0.44 0.44 0.42 0.41 0.41 0.38 0.36 0.36 0.34", "LAK, whole hole": "0.00 0.00 0.00 0.00 0.03 0.15 0.35 0.50 0.60 0.72 0.78 0.68 0.57 0.50 0.51 0.64 0.73 0.74 0.70 0.71 0.74 0.70 0.63 0.57 0.51 0.49 0.46 0.39 0.35 0.32 0.29 0.29 0.34 0.38 0.38 0.36 0.35 0.34 0.33 0.31 0.31"}, "peaks_in_eV_(and_Mb)": {"r²SCAN, whole hole": "532.9 (0.81), 536.4 (0.77), 538.0 (0.79), 544.7 (0.39)", "r²SCAN, half a hole": "532.8 (0.88), 537.9 (0.98), 544.3 (0.45)", "LAK, whole hole": "532.9 (0.78), 536.3 (0.74), 538.0 (0.74), 544.7 (0.38)"}, "edge_eV": {"r²SCAN, whole hole": 530.84, "r²SCAN, half a hole": 530.6, "LAK, whole hole": 530.75}, "mean_energy_eV": {"r²SCAN, whole hole": 538.2, "r²SCAN, half a hole": 538.21, "LAK, whole hole": 538.19}}, "change_from_the_perfect_film_eV": {"edge": {"r²SCAN, whole hole": -0.39, "r²SCAN, half a hole": -0.39, "LAK, whole hole": -0.4}, "mean energy": {"r²SCAN, whole hole": -0.02, "r²SCAN, half a hole": -0.13, "LAK, whole hole": -0.01}}, "run_times": ["r²SCAN ground state, with core levels and field gradients, in VASP, 2 runs (161 to 162 atoms): 653 to 1,143 s each on 16 vCPUs (AMD EPYC).", "r²SCAN single point with a core hole, and its absorption at that density, in VASP, 2 runs (161 to 162 atoms): 1,882 to 2,279 s each on 16 vCPUs (AMD EPYC).", "r²SCAN single point with half a core hole, and its absorption at that density, in VASP, 2 runs (161 to 162 atoms): 1,754 to 2,379 s each on 16 vCPUs (AMD EPYC).", "LAK single point with a core hole, and its absorption at that density, in VASP, 2 runs (161 to 162 atoms): 1,273 to 2,101 s each on 16 vCPUs (AMD EPYC, Intel Xeon).", "LAK ground state, with core levels and field gradients, in VASP, 2 runs (161 to 162 atoms): 929 to 1,354 s each on 16 vCPUs (AMD EPYC)."]}